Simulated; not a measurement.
{"formula": "Cs2TeI6", "space_group": "Fm-3m", "property": "relaxed structure and formation energy", "method": {"name": "r²SCAN+rVV10", "program": "our DFT code", "known_error": "On compounds with a large volume per atom in our tests, it missed measured formation enthalpies by 0.06 eV per atom and volumes by 1.7% on average. Its competing phases and elements may have used one too. Put on one zero, their energies agreed within 0.13 meV per atom in nine of ten, but about one magnetic run in fifty ended in another state."}, "notes": ["A learned potential took the relaxation's first steps, and DFT finished it. No distortion of lower symmetry was looked for, except any that an order of spins or orbitals brings, so the crystal may be unstable against one.", "The values with spin–orbit coupling rest on a further run, with no atom moved. All the others leave it out. In our tests on six compounds, our DFT code and VASP differed by 0.01 eV per atom on average in the coupling's effect on the formation energy.", "The hull is built from a list of measured and predicted phases of these elements, in the same method. Most of those were relaxed by a learned potential and then loosely by DFT, which in a few left the potential's cell as it was.", "The formation energy is relative to bcc Cs, trigonal Te and solid I₂.", "The gap of a halide in r²SCAN+rVV10 is typically 25 to 35% too narrow, by our tests.", "With spin–orbit coupling a gap in r²SCAN+rVV10 is usually too narrow, so it needn't be nearer the real one than the gap without."], "structure": {"cell": {"a": 11.683}, "sites": [["Cs", "8c", 0.25, 0.25, 0.25], ["Te", "4a", 0, 0, 0], ["I", "24e", 0.252, 0, 0]], "relaxed_in": "r²SCAN+rVV10", "before_relaxation": {"source": "a calculated one from the Materials Project", "space_group": "Fm-3m", "cell": {"a": 11.865}, "sites": [["Cs", "8c", 0.25, 0.25, 0.25], ["Te", "4a", 0, 0, 0], ["I", "24e", 0.2493, 0, 0]]}}, "values": {"formation_energy_eV_per_atom": -0.954, "energy_above_hull_meV_per_atom": 0, "cohesive_energy_eV_per_atom": 2.37, "band_gap_eV": 1.46, "gap_is_direct": false, "least_direct_gap_eV": 1.8, "density_g_per_cm3": 4.81, "volume_Å3_per_atom": 44.3, "magnetic_order": "none", "formation_energy_with_spin_orbit_eV_per_atom": -0.941, "band_gap_with_spin_orbit_eV": 1.23, "least_direct_gap_with_spin_orbit_eV": 1.52, "dimensions_of_bonding": 3, "is_polar": false, "nearest_neighbours_Å": {"Te–I": 2.94, "Cs–I": 4.13}, "neighbours": {"Cs": "12 I at 4.13 Å [CsI₁₂ cuboctahedron]", "Te": "6 I at 2.94 Å [TeI₆ octahedron]", "I": "1 Te at 2.94 Å and 4 Cs at 4.13 Å"}, "lowest_mixture_of_other_formulas": [{"formula": "TeI4", "space_group": "Pnma", "share_of_atoms": 0.556, "formation_energy_eV_per_atom": -0.13, "structure_is_from": "the Materials Project"}, {"formula": "CsI", "space_group": "Pm-3m", "share_of_atoms": 0.444, "formation_energy_eV_per_atom": -1.802, "structure_is_from": "the Materials Project"}], "energy_above_that_mixture_meV_per_atom": -81}, "measured": ["Measured at an unlisted temperature: a = 11.700 Å (Manojlovic, Bulletin of the Institute of Nuclear Sciences Boris Kidrich 6, 149, 1956; COD 1534979). The relaxed volume is 0.4% smaller. Only the cell is compared, since that entry's coordinates are uncertain.", "The measured optical gap is about 1.59 eV, the onset of absorption, at an unstated temperature, by diffuse reflectance, on a powder, taken here to be of the form with space group Fm-3m (Maughan et al., Journal of the American Chemical Society, 2016).", "The measured melting point is 832 K, by differential thermal analysis (quoted by Zubaka et al., Scientific Bulletin of Uzhgorod University, Series Chemistry, 2014).", "Measured: band gap 1.5 eV (indirect).", "Measured: density 4.7 g/cm³ (cubic).", "Measured: optical gap 1.59 eV (approximate, UV-visible diffuse reflectance)."], "notes_on_the_results": {"notes": ["Another structure of this formula, one built by analogy with a form of Rb₂TeI₆, in space group I4/mmm, is level with the crystal, and has nearly the same volume.", "The relaxed crystal is itself among the listed phases, one from the Materials Project, and the Materials Project or the COD lists a sample in its space group.", "No moments survive from a start with parallel spins.", "The band gap is indirect, from Γ to L. The least direct gap lies at L."]}, "run_times": {"relaxation_and_ground_state": ["Our DFT code, r²SCAN+rVV10 single point, 2 runs (9 atoms): 6 s (16 k-points) and 8 s (3×3×3 k-mesh, spin-polarised) on 4 vCPUs (Intel Xeon).", "Our DFT code, r²SCAN+rVV10 relaxation (9 atoms, 3×3×3 k-mesh, 6 steps): 32 s on 4 vCPUs (Intel Xeon).", "Our DFT code, r²SCAN+rVV10 relaxation (9 atoms, 5×5×5 k-mesh, 2 steps): 7 s on 16 vCPUs (Intel Xeon).", "Our DFT code, r²SCAN+rVV10 single point with band energies, 3 runs (9 atoms, 3×3×3 k-mesh): from 9 s (bands at 15 k-points) to 27 s (bands at 22 k-points) on 4 vCPUs (Intel Xeon), summing to 59 s.", "Our DFT code, r²SCAN+rVV10+SOC single point with band energies, 2 runs (9 atoms, 16 k-points): 9 s (bands at 9 k-points) and 10 s (with a search for the band edges over many further k-points) on 16 vCPUs.", "Together these used 14 vCPU-minutes."]}}